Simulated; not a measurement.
{"formula": "ZrNiZnIn", "space_group": "F-43m", "property": "Bader charges", "method": {"name": "r²SCAN, with Bader's analysis of the density", "program": "our DFT code", "known_error": "In our tests on over 100 crystals, our DFT code's and VASP's mean charges of an element differed by 0.01 e in the median, and by about 0.3 e at most, in perchlorates, where our DFT code's match a calculation with all the electrons."}, "notes": ["A Bader charge is not an oxidation state: in a salt it's usually smaller, and in an alloy it also counts how the atoms share the space.", "Our own script averages the atoms' charges, and gives any maximum of the density on a bond between two like atoms of a non-metal or metalloid to those atoms.", "Electrons between the atoms, as in an electride, count as an atom's unless the density has a maximum there."], "values": {"mean_charges_e": {"Zr": 1.36, "Ni": -0.88, "Zn": -0.42, "In": -0.06}, "mean_basin_volumes_Å3": {"Zr": 14.7, "Ni": 16.5, "Zn": 15.6, "In": 18.9}}, "structure": {"cell": {"a": 6.406}, "sites": [["Zr", "4a", 0, 0, 0], ["Ni", "4c", 0.25, 0.25, 0.25], ["Zn", "4d", 0.75, 0.75, 0.75], ["In", "4b", 0.5, 0.5, 0.5]], "relaxed_in": "r²SCAN", "starting_structure": "a calculated one from the Alexandria database"}, "ground_state": {"method": "r²SCAN", "program": "our DFT code", "energy_above_hull_meV_per_atom": 81, "magnetic_order": "none"}, "run_times": {"this_property": ["Our DFT code, r²SCAN single point with Bader charges (4 atoms, 15×15×15 k-mesh): 15 s on 4 vCPUs (AMD EPYC)."]}}